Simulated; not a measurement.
{"formula": "La3Zn8Ga3", "space_group": "C2/m", "property": "plasma frequency and Fermi velocity", "method": {"name": "r²SCAN", "program": "The DFT code and BoltzTraP2 26.3.1", "known_error": "In our tests on 28 metals, its plasma frequencies missed the measured ones by 13% in the median and were mostly too high, most of all in the magnets Fe and FeSn, at 1.7 and 2.6 times the measured."}, "notes": ["BoltzTraP2 interpolated the bands from 4591 irreducible k-points. The sums over the Fermi surface are at 300 K, without spin–orbit coupling. The plasma frequency is Drude's, unscreened. All electrons are taken to have one mean free path λ, which isn't calculated. Correlations that make electrons heavier are left out."], "values": {"plasma_frequency_eV": 3.32, "rms_fermi_velocity_1e5_m_per_s": 4.85, "resistivity_times_mean_free_path_1e-16_ohm_m2": 23.6, "lowest_plasma_frequency_eV": 2.59, "highest_plasma_frequency_eV": 3.75, "resistivity_times_mean_free_path_along_best_axis_1e-16_ohm_m2": 17.6, "resistivity_times_mean_free_path_along_worst_axis_1e-16_ohm_m2": 35.4}, "structure": {"cell": {"a": 16.177, "b": 4.448, "c": 9.299, "beta": 125.04}, "sites": [["La", "2a", 0, 0, 0], ["La", "4i", 0.3057, 0, 0.3044], ["Zn", "4i", 0.1429, 0, 0.8693], ["Zn", "4i", 0.1495, 0, 0.4228], ["Zn", "4i", 0.3397, 0, 0.9802], ["Zn", "4i", 0.4988, 0, 0.29], ["Ga", "2c", 0, 0, 0.5], ["Ga", "4i", 0.3435, 0, 0.7137]], "relaxed_in": "r²SCAN", "starting_structure": "a calculated one from the Alexandria database"}, "ground_state": {"method": "r²SCAN", "program": "dft", "energy_above_hull_meV_per_atom": 63, "magnetic_order": "none"}, "notes_on_the_results": {"notes": ["The plasma frequency is 3.75 eV along b, 3.50 at 7° from c and 2.59 at 7° from the normal to the bc plane, with a root mean square of 3.32. On their own k-mesh, these sums have 0.35 states per eV and atom at the Fermi level.", "The resistivity times λ is 17.6 × 10⁻¹⁶ Ω m² along b, 23.8 at 9° from c and 35.4 at 9° from the normal to the bc plane, with a harmonic mean of 23.6."]}, "run_times": {"this_property": ["r²SCAN single point with band energies, 11 runs (14 atoms, 189 k-points): from 16 s (bands at 85 k-points) to 89 s (bands at 1,566 k-points) on 16 vCPUs (AMD EPYC), summing to 8.8 min.", "BoltzTraP2, band interpolation and Boltzmann transport, 4 runs (14 atoms, 7 bands): from 3 s (85 irreducible k-points) to 12 s (1,566 irreducible k-points) on 4 vCPUs (AMD EPYC), summing to 24 s.", "BoltzTraP2, band interpolation and Boltzmann transport (14 atoms, 7 bands, 4,591 irreducible k-points): 66 s on 32 vCPUs (AMD EPYC).", "Together these used 3.0 vCPU-hours."]}}